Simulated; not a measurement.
{"formula": "GaSb", "space_group": "F-43m", "property": "the electronic and static permittivities, Born charges and optical vibrations at Γ", "method": {"name": "the dielectric response, starting from the crystal as relaxed in HSEsol", "program": "our DFT code", "run_in": "HSEsol", "as_run": ["Our DFT code calculated the response to a field and the vibrations at Γ by perturbation theory in HSEsol, for the relaxed crystal."], "by_quantity": ["birefringence: HSEsol, of the electrons alone, at long wavelengths; in size", "refractive index: HSEsol, of the electrons alone, at long wavelengths"], "in_general": "Perturbation theory gives the electronic permittivity and, except in most magnets, the Born charges. Where it can't take the ground state's functional, another stands in. Harmonic vibrations give the ions' part. Against measurements, r²SCAN's electronic permittivity was typically 5% off (HSE06's 2%), at worst 31% high or 66% low, and the top frequency 3%. Across 120 crystals, r²SCAN's static permittivity was typically 4% off below 20, and 21% above. Our DFT code gives the electrons' response and force constants. A repeat uses VASP. Our own scripts take slopes where runs give only forces or Berry phases, impose symmetry and sum rules, find the modes, and apply Gonze and Lee's formulas."}, "notes": ["Our DFT code calculated the response to a field and the vibrations at Γ by perturbation theory in HSEsol, for the relaxed crystal."], "values": {"electronic_permittivity": 13.76, "static_permittivity": 14.9, "refractive_index": 3.71, "birefringence": 0, "lowest_optical_vibration_at_Γ_in_cm⁻¹": 232, "highest_vibration_at_Γ_without_the_longitudinal_shift_in_cm⁻¹": 232, "highest_vibration_at_Γ_with_the_longitudinal_shift_in_cm⁻¹": 241}, "structure": {"cell": {"a": 6.079}, "sites": [["Ga", "4a", 0, 0, 0], ["Sb", "4c", 0.25, 0.25, 0.25]], "relaxed_in": "HSEsol", "starting_structure": "a calculated one from the Materials Project"}, "notes_on_the_results": {"notes": ["Electronic permittivity ε∞, with the ions held: 13.76. Well below the gap and above the vibrations, the mean gives a refractive index of 3.710.", "Born charges in e, as means over directions: Ga +1.72, Sb −1.72.", "Static permittivity, with the ions free and the cell held: 14.9. The ions' part comes from the vibration at 232 cm⁻¹, whose kinetic energy is 64% Ga and 36% Sb.", "Optical vibrations at Γ, without the longitudinal shift, in cm⁻¹: 232* (×3). Those marked * are infrared-active. With the field that a long polar wave brings, the highest frequency in any direction is 241 cm⁻¹."]}, "run_times": {"this_calculation": ["Our DFT code, HSEsol DFPT Γ-point phonons with their ground state (2 atoms, 9×9×9 k-mesh): 49 s on 32 vCPUs (AMD EPYC).", "Our DFT code, HSEsol single point (2 atoms, 5×5×5 k-mesh): 5 s on 16 vCPUs (Intel Xeon).", "Our DFT code, HSEsol DFPT permittivity and Born charges with their ground state (2 atoms, 5×5×5 k-mesh, 8×8×8 non-uniform k-mesh for the field's response in a reduced basis, 3×3×3 k-mesh for the exact exchange in that response): 53 s on 16 vCPUs (Intel Xeon).", "Together these used 42 vCPU-minutes."]}}